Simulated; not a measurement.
{"formula": "Ag2CrO4", "space_group": "Pnma", "property": "relaxed structure and ground state", "method": {"name": "MS2", "program": "VASP 6.6.1", "in_general": "The crystal is relaxed with density functional theory in VASP, a plane-wave PAW code, using MS2, a meta-GGA functional, with spin. DFT starts from a learned potential's guess (PET-MAD or PET-OMat) where that lies near the starting structure, and from the starting structure too where the guess goes far. A few collinear magnetic orders are tried wherever a moment survives, and the relaxation keeps the starting symmetry unless such an order lowers it. All this is at 0 K, for perfectly ordered crystals, without zero-point energy, spin–orbit coupling, a Hubbard U or long-range dispersion forces. VASP gives the energies, forces and stresses, and our own optimiser moves the atoms and the cell, with the stress corrected for the finite cutoff. In our tests, runs on one structure settled in states up to 0.17 eV per atom apart, and volumes were up to 8% too small."}, "values": {"volume_Å3_per_atom": 13.66, "density_g_per_cm3": 5.76, "formation_energy_eV_per_atom": -0.992, "band_gap_eV": 1.35, "least_direct_gap_eV": 1.43, "magnetic_order": "none"}, "structure": {"cell": {"a": 10.002, "b": 6.952, "c": 5.501}, "sites": [["Ag", "4a", 0, 0, 0], ["Ag", "4c", 0.131, 0.25, 0.5158], ["Cr", "4c", 0.3168, 0.25, 0.0259], ["O", "4c", 0.1521, 0.25, 0.0857], ["O", "4c", 0.3471, 0.25, 0.731], ["O", "8d", 0.1145, 0.5562, 0.6506]], "relaxed_in": "MS2", "starting_structure": "a measured one from the Crystallography Open Database", "before_relaxation": {"space_group": "Pnma", "cell": {"a": 10.063, "b": 7.029, "c": 5.54}, "sites": [["Ag", "4a", 0, 0, 0], ["Ag", "4c", 0.134, 0.25, 0.4967], ["Cr", "4c", 0.3161, 0.25, 0.0161], ["O", "4c", 0.1506, 0.25, 0.0677], ["O", "4c", 0.3502, 0.25, 0.7211], ["O", "8d", 0.1155, 0.5647, 0.6417]]}}, "measured": ["Measured at an unlisted temperature: a = 10.063 Å, b = 7.029 Å and c = 5.540 Å (Hackert and Jacobson, Journal of Solid State Chemistry, 1971; COD 1509782). The relaxed volume is 2.4% smaller. In the measured cell, the relaxed fractional coordinates put every atom within 0.11 Å of its measured place."], "notes_on_the_results": {"notes": ["Relaxed Ag₂CrO₄: space group Pnma, 28 atoms in the primitive cell, 13.66 Å³ per atom, 5.76 g/cm³", "Neighbours: Ag1 has 6 O (2 at 2.27, 2 at 2.36 and 2 at 2.64 Å) [AgO₆ octahedron, uneven bonds]. Ag2 has 6 O (4 at 2.26 to 2.46 and 2 at 2.95 Å) [2 more O at 3.14 to 3.16 Å]. Cr has 4 O (1 at 1.65, 2 at 1.66 and 1 at 1.68 Å) [CrO₄ tetrahedron]. O1 has 1 Cr at 1.68 Å and 3 Ag (2 at 2.36 and 1 at 2.37 Å). O2 has 1 Cr at 1.65 Å and 3 Ag (1 at 2.46 and 2 at 2.64 Å). O3 has 1 Cr at 1.66 Å and 3 Ag (1 at 2.26, 1 at 2.27 and 1 at 2.95 Å). The shortest Ag–Cr distance is 3.15 Å and Ag–Ag 3.44 Å.", "DFT ends in this structure both from the starting structure and from a learned potential's guess.", "Formation energy: −0.992 eV per atom, from fcc Ag (space group Fm-3m), antiferromagnetic bcc Cr (space group Im-3m) and O₂ molecules.", "Magnetism: no moments survive from a start with parallel spins.", "Band gap (MS2): 1.35 eV, indirect, from Γ to the zone-boundary point k = (0, 0.5, 0.5). The least direct gap is 1.43 eV, at a point near k = (0, 0, 0.29). Here k is in the reciprocal axes of the conventional cell."]}, "run_times": {"this_calculation": ["The learned potential PET-OMat, first guess at the structure, which DFT may not use (28 atoms): 11 s on 4 vCPUs (AMD EPYC).", "VASP, MS2 single point, 3 runs (28 atoms): from 6.6 min (18 k-points, spin-polarised, light settings) to 9.7 min (48 k-points) on 16 vCPUs, summing to 25 min.", "The learned potential PET-OMat, finite-difference Hessian to precondition DFT's relaxation, 2 runs (28 atoms): 9 to 10 s each on 4 vCPUs (Intel Xeon).", "VASP, MS2 relaxation, 2 runs (28 atoms): 20 min (12 k-points, 5 steps) and 29 min (18 k-points, 6 steps) on 16 vCPUs.", "VASP, MS2 single point with band energies (28 atoms, 24 k-points, bands at 86 k-points): 50 min on 16 vCPUs (AMD EPYC).", "Together these used 33 vCPU-hours."]}}